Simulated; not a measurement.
{"formula": "Ca2Ni15Zn2", "space_group": "R-3m", "property": "magnetic ground state among collinear orders", "method": {"name": "r²SCAN", "program": "dft", "known_error": "On metals of V to Ni other than oxides and halides in our tests, it told rightly whether a magnet has a net moment or is an antiferromagnet in 82 of 96, made strong magnets' net moments 14% too large on average, and gave moments to 13 of 22 that have no magnetic order. Its competing phases and elements may have used any of our builds. Put on one zero, their energies agreed within 0.13 meV per atom in nine of ten, but about one magnetic run in fifty ended in another state."}, "notes": ["The moments are spins alone, and a site's is that within a sphere whose radius is about 0.4 of its atom's shortest bond.", "A label such as Ni1 counts that element's sites, in the structure's order.", "Moments that are too large can reverse the polarisation's sign, as they do in iron.", "In our tests r²SCAN made most magnetic metals' net moments too large, a few by over half. A weak moment can be several times too large, and even a large one may not be real."], "caution": "Some of these results are doubtful; see the notes after them.", "structure": {"cell": {"a": 8.297, "c": 12.019}, "sites": [["Ca", "6c", 0, 0, 0.3479], ["Ni", "9d", 0.5, 0, 0.5], ["Ni", "18f", 0.2934, 0, 0], ["Ni", "18h", 0.1649, 0.8351, 0.1789], ["Zn", "6c", 0, 0, 0.1014]], "relaxed_in": "r²SCAN", "starting_structure": "a calculated one from the Alexandria database"}, "values": {"magnetic_order": "ferromagnetic", "kind_of_order_is_decided_in_this_method": true, "net_moment_μB_per_formula_unit": 7.08, "magnetisation_T": 0.35, "site_moments_μB": {"Ca": -0.05, "Ni1": 0.52, "Ni2": 0.59, "Ni3": 0.54}, "spin_polarisation_at_fermi_level_percent": -65, "list_of_orders": [{"order": "parallel spins", "energy_meV_per_magnetic_atom": 0}, {"order": "spins opposed in half of the Ni1–Ni2 pairs at 2.36 Å, none of the Ni1–Ni3 pairs at 2.39 Å and all of the Ni3–Ni3 pairs at 3.71 Å (0.2 to 0.5 μB on Ni)", "energy_meV_per_magnetic_atom": 29}, {"order": "spins opposed in none of the Ni1–Ni3 pairs at 2.39 Å and all of the Ni3–Ni3 pairs at 3.71 Å (0.5 μB on only 3/5 of the Ni)", "energy_meV_per_magnetic_atom": 30}]}, "ground_state": {"method": "r²SCAN", "program": "dft", "energy_above_hull_meV_per_atom": 18}, "notes_on_the_results": {"notes": ["By their coarse meshes of k-points, the list's energies can be several meV off.", "The polarisation is averaged over about 0.1 eV, and is negative since it favours the minority spin.", "This is the lowest state found from 12 collinear starts. The list's distances and energies, per Ni, are from rougher runs with fewer k-points, on the structure relaxed from parallel spins. With the two compared states relaxed and with the full k-points, the best other state lies 28 meV per Ni higher. The list leaves out further states, from +30 up."]}}